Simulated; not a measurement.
{"formula": "PdTcI6", "space_group": "C2/m", "property": "band gap", "method": {"name": "HSE06, without phonons or spin–orbit coupling", "program": "dft", "known_error": "In our one test on a magnet of a 4d or 5d metal HSE06's gap was about 2 eV wider than the measured one, and in 44 magnetic insulators of 3d metals it missed by 0.7 eV on average."}, "notes": ["Whether the gap is direct is judged in the zone of the magnetic cell, which is twice as large as the crystal's primitive cell and folds its bands.", "HSE06 with spin–orbit coupling isn't set up here for magnets.", "Spin–orbit coupling, which is left out, may change this gap.", "The remaining notes are on the crystal's structure and ground state.", "A non-collinear magnetic order, of which none was calculated, may be lower.", "r²SCAN+rVV10 can choose the wrong magnetic order, or give one to a crystal that really has none."], "structure": {"cell": {"a": 7.191, "b": 11.561, "c": 7.241, "beta": 114.75}, "sites": [["Pd", "2a", 0, 0, 0], ["Tc", "2d", 0, 0.5, 0.5], ["I", "4i", 0.2791, 0, 0.7229], ["I", "8j", 0.2371, 0.1615, 0.2423]], "relaxed_in": "r²SCAN+rVV10", "starting_structure": "a calculated one from the Alexandria database"}, "values": {"band_gap_eV": 0.98, "gap_type": "indirect", "least_direct_gap_eV": 1.07, "band_gap_with_spin_orbit_eV": null}, "ground_state": {"method": "r²SCAN+rVV10", "program": "dft", "energy_above_hull_meV_per_atom": 37, "band_gap_eV": 0.47, "band_gap_with_spin_orbit_eV": 0.39, "magnetic_order": "antiferromagnetic"}, "run_times": {"this_property": ["HSE06 single point with band energies, 2 runs (16 atoms, 18 k-points, bands at 11 k-points, spin-polarised): 92 s to 2.6 min each on 32 vCPUs (Intel Xeon).", "PBEsol+U single point, 6 runs (16 atoms, 6 k-points, spin-polarised): 10 to 17 s each on 4 vCPUs (Intel Xeon), summing to 91 s.", "PBEsol+U search for the lowest filling of the orbitals (16 atoms, 6 k-points, spin-polarised, light settings): 15 s on 4 vCPUs (Intel Xeon).", "Together these used 2.3 vCPU-hours."]}}